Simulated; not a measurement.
{"material": "amorphous LuYO₃ on 4H-SiC", "family": "amorphous insulators on GaN and silicon carbide", "design": {"channel": "4H-SiC", "host": "Y", "guest": "Lu", "share": 0.5, "nitrogen": 0}, "what": "one periodic stack of partly crystallised LuYO₃ and 4H-SiC(0001), with two interfaces", "formula": "Lu18Y18C120H24O66Si120", "method": "Quenched from the melt with the learned potential PET-MAD, and partly relaxed in r²SCAN with the channel's inner planes held. The barriers use this stack's line-up, HSE06 edges for the channel, and dielectric-dependent PBE0 edges for the vibrating glass. The channel is two mirrored halves, whose backs are capped with hydrogen and face each other across a gap.", "check_against_measurements": {"summary": "Barriers for holes were compared with 18 photoemission values from three groups, mostly of simple oxides on GaN. A change of insulator within one group's values was 0.63 eV off, against 1.03 eV for predicting no change, but among the metal oxides alone it was hardly better than predicting no change. Barriers for electrons failed the same check (1.6 eV off, no better than no change), and oxynitrides, the interface's own dipole and the other properties are unchecked.", "properties": {"barrier for holes": {"bar": "missed, with an error in a change of 0.63 eV, where 0.5 was allowed and predicting no change gives 1.03", "least_change_taken_as_resolved": "0.65 eV"}}, "failed": {"barrier for electrons": "an error in a change of 1.63 eV, against a bar of 0.50 and 1.60 for predicting no change"}}, "known_limit": "Against 12 measured cases on GaN and SiC, ten of this method's conduction edges were within about 0.8 eV, as often high as low. MgO's was about 3 eV too low, and that of an oxide of Al and Ti 1.5 eV too high. So a change in the barrier for electrons between insulators was no better than predicting none.", "caveats": ["By our own rule, a cell is partly crystallised if its cations' strongest Bragg peak is over half a perfect crystal's. Glassy ones have 0.15 to 0.4 of it, and some lie between.", "The hybrid's gaps of these glasses can miss those of real films by about 2 eV either way. Silica's is 9.9 eV against a measured 8.9 (Afanas'ev and Stesmans, 2000), and MgO's barriers on GaN are 2.3 eV for holes and 0.1 for electrons, against a measured 1.2 and 2.8 (Supardan and colleagues, 2019)."], "quench_ps": 14.1, "partly_crystallised": true, "strongest_bragg_peak_of_the_cations": 0.529, "barriers_ev": {"electrons": -0.243, "holes": 2.765}, "r2scan_gap_at_one_k_point_ev": 2.264, "largest_force_left_ev_angstrom": 0.099, "structure_from_learned_potential": {"lattice_angstrom": [[9.228, 5.328, 0.0], [-9.228, 5.328, 0.0], [0.0, 0.0, 44.709]], "sites_fractional": [["Si", 0.0027, 0.5044, 0.612], ["Si", 0.1667, 0.8376, 0.6122], ["Si", 0.9992, 0.0043, 0.6127], ["Si", 0.1699, 0.3413, 0.6135], ["Si", 0.3327, 0.6733, 0.6132], ["Si", 0.3315, 0.1741, 0.613], ["Si", 0.5033, 0.5017, 0.6128], ["Si", 0.6648, 0.8367, 0.613], ["Si", 0.4987, 0.0052, 0.6118], ["Si", 0.6693, 0.3351, 0.6142], ["Si", 0.832, 0.6673, 0.6136], ["Si", 0.8307, 0.1663, 0.6132], ["C", 0.167, 0.6713, 0.5982], ["C", 0.3317, 0.0053, 0.5987], ["C", 0.1653, 0.1718, 0.5989], ["C", 0.3365, 0.506, 0.5993], ["C", 0.4998, 0.8376, 0.5989], ["C", 0.5024, 0.335, 0.5992], ["C", 0.6675, 0.6704, 0.5991], ["C", 0.832, 0.0016, 0.5987], ["C", 0.6673, 0.1698, 0.5987], ["C", 0.8337, 0.5021, 0.5992], ["C", 0.9987, 0.8355, 0.5994], ["C", 0.9994, 0.3347, 0.5994], ["Si", 0.1668, 0.6675, 0.5564], ["Si", 0.3329, 0.001, 0.5566], ["Si", 0.1664, 0.1677, 0.5567], ["Si", 0.3339, 0.501, 0.5569], ["Si", 0.5, 0.8337, 0.5566], ["Si", 0.5006, 0.3334, 0.5569], ["Si", 0.6668, 0.6674, 0.5568], ["Si", 0.833, 0.0002, 0.5566], ["Si", 0.6669, 0.1675, 0.5566], ["Si", 0.833, 0.5002, 0.5568], ["Si", 0.9995, 0.8334, 0.5568], ["Si", 0.9998, 0.3332, 0.5569], ["C", 0.1667, 0.5, 0.5427], ["C", 0.3333, 0.8333, 0.5427], ["C", 0.1667, 1.0, 0.5427], ["C", 0.3333, 0.3333, 0.5427], ["C", 0.5, 0.6667, 0.5427], ["C", 0.5, 0.1667, 0.5427], ["C", 0.6667, 0.5, 0.5427], ["C", 0.8333, 0.8333, 0.5427], ["C", 0.6667, 1.0, 0.5427], ["C", 0.8333, 0.3333, 0.5427], ["C", 0.0, 0.6667, 0.5427], ["C", 0.0, 0.1667, 0.5427], ["Si", 0.1667, 0.5, 0.5003], ["Si", 0.3333, 0.8333, 0.5003], ["Si", 0.1667, 1.0, 0.5003], ["Si", 0.3333, 0.3333, 0.5003], ["Si", 0.5, 0.6667, 0.5003], ["Si", 0.5, 0.1667, 0.5003], ["Si", 0.6667, 0.5, 0.5003], ["Si", 0.8333, 0.8333, 0.5003], ["Si", 0.6667, 1.0, 0.5003], ["Si", 0.8333, 0.3333, 0.5003], ["Si", 0.0, 0.6667, 0.5003], ["Si", 0.0, 0.1667, 0.5003], ["C", 0.1667, 0.6667, 0.4862], ["C", 0.3333, 0.0, 0.4862], ["C", 0.1667, 0.1667, 0.4862], ["C", 0.3333, 0.5, 0.4862], ["C", 0.5, 0.8333, 0.4862], ["C", 0.5, 0.3333, 0.4862], ["C", 0.6667, 0.6667, 0.4862], ["C", 0.8333, 0.0, 0.4862], ["C", 0.6667, 0.1667, 0.4862], ["C", 0.8333, 0.5, 0.4862], ["C", 0.0, 0.8333, 0.4862], ["C", 0.0, 0.3333, 0.4862], ["Si", 0.1667, 0.6667, 0.444], ["Si", 0.3333, 0.0, 0.444], ["Si", 0.1667, 0.1667, 0.444], ["Si", 0.3333, 0.5, 0.444], ["Si", 0.5, 0.8333, 0.444], ["Si", 0.5, 0.3333, 0.444], ["Si", 0.6667, 0.6667, 0.444], ["Si", 0.8333, 0.0, 0.444], ["Si", 0.6667, 0.1667, 0.444], ["Si", 0.8333, 0.5, 0.444], ["Si", 0.0, 0.8333, 0.444], ["Si", 0.0, 0.3333, 0.444], ["C", 1.0, 0.5, 0.43], ["C", 0.1667, 0.8333, 0.43], ["C", 0.0, 0.0, 0.43], ["C", 0.1667, 0.3333, 0.43], ["C", 0.3333, 0.6667, 0.43], ["C", 0.3333, 0.1667, 0.43], ["C", 0.5, 0.5, 0.43], ["C", 0.6667, 0.8333, 0.43], ["C", 0.5, 1.0, 0.43], ["C", 0.6667, 0.3333, 0.43], ["C", 0.8333, 0.6667, 0.43], ["C", 0.8333, 0.1667, 0.43], ["Si", 1.0, 0.5, 0.3877], ["Si", 0.1667, 0.8333, 0.3877], ["Si", 0.0, 0.0, 0.3877], ["Si", 0.1667, 0.3333, 0.3877], ["Si", 0.3333, 0.6667, 0.3877], ["Si", 0.3333, 0.1667, 0.3877], ["Si", 0.5, 0.5, 0.3877], ["Si", 0.6667, 0.8333, 0.3877], ["Si", 0.5, 1.0, 0.3877], ["Si", 0.6667, 0.3333, 0.3877], ["Si", 0.8333, 0.6667, 0.3877], ["Si", 0.8333, 0.1667, 0.3877], ["C", 0.1667, 0.6667, 0.3736], ["C", 0.3333, 0.0, 0.3736], ["C", 0.1667, 0.1667, 0.3736], ["C", 0.3333, 0.5, 0.3736], ["C", 0.5, 0.8333, 0.3736], ["C", 0.5, 0.3333, 0.3736], ["C", 0.6667, 0.6667, 0.3736], ["C", 0.8333, 0.0, 0.3736], ["C", 0.6667, 0.1667, 0.3736], ["C", 0.8333, 0.5, 0.3736], ["C", 0.0, 0.8333, 0.3736], ["C", 0.0, 0.3333, 0.3736], ["H", 0.1667, 0.6667, 0.3496], ["H", 0.3333, 0.0, 0.3496], ["H", 0.1667, 0.1667, 0.3496], ["H", 0.3333, 0.5, 0.3496], ["H", 0.5, 0.8333, 0.3496], ["H", 0.5, 0.3333, 0.3496], ["H", 0.6667, 0.6667, 0.3496], ["H", 0.8333, 0.0, 0.3496], ["H", 0.6667, 0.1667, 0.3496], ["H", 0.8333, 0.5, 0.3496], ["H", 0.0, 0.8333, 0.3496], ["H", 0.0, 0.3333, 0.3496], ["Si", 0.003, 0.5039, 0.0001], ["Si", 0.1659, 0.8399, 0.0002], ["Si", 0.9992, 0.0008, 0.9992], ["Si", 0.1688, 0.3352, 0.9987], ["Si", 0.3308, 0.6732, 0.0002], ["Si", 0.3375, 0.1707, 0.0014], ["Si", 0.5013, 0.5027, 0.9992], ["Si", 0.6655, 0.8369, 0.9986], ["Si", 0.4982, 0.003, 0.0003], ["Si", 0.6721, 0.3346, 0.9994], ["Si", 0.8353, 0.6675, 0.9987], ["Si", 0.8369, 0.1714, 0.0006], ["C", 0.1658, 0.6719, 0.0144], ["C", 0.333, 0.0027, 0.0149], ["C", 0.1673, 0.168, 0.0135], ["C", 0.3345, 0.5043, 0.0129], ["C", 0.5005, 0.8359, 0.0138], ["C", 0.5045, 0.3381, 0.0139], ["C", 0.6677, 0.6701, 0.0127], ["C", 0.833, 0.0015, 0.0133], ["C", 0.6682, 0.1679, 0.0144], ["C", 0.8356, 0.5023, 0.0137], ["C", 0.9985, 0.8352, 0.0141], ["C", 0.0034, 0.3371, 0.0141], ["Si", 0.1663, 0.6676, 0.0564], ["Si", 0.3331, 0.0002, 0.0566], ["Si", 0.1664, 0.1667, 0.056], ["Si", 0.3335, 0.5006, 0.0557], ["Si", 0.5004, 0.8337, 0.0561], ["Si", 0.5011, 0.3345, 0.0562], ["Si", 0.6669, 0.6674, 0.0556], ["Si", 0.833, 0.9998, 0.056], ["Si", 0.667, 0.167, 0.0563], ["Si", 0.8337, 0.5004, 0.056], ["Si", 0.9996, 0.8335, 0.0561], ["Si", 0.0007, 0.3341, 0.0562], ["C", 0.1667, 0.5, 0.0703], ["C", 0.3333, 0.8333, 0.0703], ["C", 0.1667, 1.0, 0.0703], ["C", 0.3333, 0.3333, 0.0703], ["C", 0.5, 0.6667, 0.0703], ["C", 0.5, 0.1667, 0.0703], ["C", 0.6667, 0.5, 0.0703], ["C", 0.8333, 0.8333, 0.0703], ["C", 0.6667, 1.0, 0.0703], ["C", 0.8333, 0.3333, 0.0703], ["C", 0.0, 0.6667, 0.0703], ["C", 0.0, 0.1667, 0.0703], ["Si", 0.1667, 0.5, 0.1126], ["Si", 0.3333, 0.8333, 0.1126], ["Si", 0.1667, 1.0, 0.1126], ["Si", 0.3333, 0.3333, 0.1126], ["Si", 0.5, 0.6667, 0.1126], ["Si", 0.5, 0.1667, 0.1126], ["Si", 0.6667, 0.5, 0.1126], ["Si", 0.8333, 0.8333, 0.1126], ["Si", 0.6667, 1.0, 0.1126], ["Si", 0.8333, 0.3333, 0.1126], ["Si", 0.0, 0.6667, 0.1126], ["Si", 0.0, 0.1667, 0.1126], ["C", 0.1667, 0.6667, 0.1267], ["C", 0.3333, 0.0, 0.1267], ["C", 0.1667, 0.1667, 0.1267], ["C", 0.3333, 0.5, 0.1267], ["C", 0.5, 0.8333, 0.1267], ["C", 0.5, 0.3333, 0.1267], ["C", 0.6667, 0.6667, 0.1267], ["C", 0.8333, 0.0, 0.1267], ["C", 0.6667, 0.1667, 0.1267], ["C", 0.8333, 0.5, 0.1267], ["C", 0.0, 0.8333, 0.1267], ["C", 0.0, 0.3333, 0.1267], ["Si", 0.1667, 0.6667, 0.169], ["Si", 0.3333, 0.0, 0.169], ["Si", 0.1667, 0.1667, 0.169], ["Si", 0.3333, 0.5, 0.169], ["Si", 0.5, 0.8333, 0.169], ["Si", 0.5, 0.3333, 0.169], ["Si", 0.6667, 0.6667, 0.169], ["Si", 0.8333, 0.0, 0.169], ["Si", 0.6667, 0.1667, 0.169], ["Si", 0.8333, 0.5, 0.169], ["Si", 0.0, 0.8333, 0.169], ["Si", 0.0, 0.3333, 0.169], ["C", 1.0, 0.5, 0.1829], ["C", 0.1667, 0.8333, 0.1829], ["C", 0.0, 0.0, 0.1829], ["C", 0.1667, 0.3333, 0.1829], ["C", 0.3333, 0.6667, 0.1829], ["C", 0.3333, 0.1667, 0.1829], ["C", 0.5, 0.5, 0.1829], ["C", 0.6667, 0.8333, 0.1829], ["C", 0.5, 1.0, 0.1829], ["C", 0.6667, 0.3333, 0.1829], ["C", 0.8333, 0.6667, 0.1829], ["C", 0.8333, 0.1667, 0.1829], ["Si", 1.0, 0.5, 0.2253], ["Si", 0.1667, 0.8333, 0.2253], ["Si", 0.0, 0.0, 0.2253], ["Si", 0.1667, 0.3333, 0.2253], ["Si", 0.3333, 0.6667, 0.2253], ["Si", 0.3333, 0.1667, 0.2253], ["Si", 0.5, 0.5, 0.2253], ["Si", 0.6667, 0.8333, 0.2253], ["Si", 0.5, 1.0, 0.2253], ["Si", 0.6667, 0.3333, 0.2253], ["Si", 0.8333, 0.6667, 0.2253], ["Si", 0.8333, 0.1667, 0.2253], ["C", 0.1667, 0.6667, 0.2394], ["C", 0.3333, 0.0, 0.2394], ["C", 0.1667, 0.1667, 0.2394], ["C", 0.3333, 0.5, 0.2394], ["C", 0.5, 0.8333, 0.2394], ["C", 0.5, 0.3333, 0.2394], ["C", 0.6667, 0.6667, 0.2394], ["C", 0.8333, 0.0, 0.2394], ["C", 0.6667, 0.1667, 0.2394], ["C", 0.8333, 0.5, 0.2394], ["C", 0.0, 0.8333, 0.2394], ["C", 0.0, 0.3333, 0.2394], ["H", 0.1667, 0.6667, 0.2633], ["H", 0.3333, 0.0, 0.2633], ["H", 0.1667, 0.1667, 0.2633], ["H", 0.3333, 0.5, 0.2633], ["H", 0.5, 0.8333, 0.2633], ["H", 0.5, 0.3333, 0.2633], ["H", 0.6667, 0.6667, 0.2633], ["H", 0.8333, 0.0, 0.2633], ["H", 0.6667, 0.1667, 0.2633], ["H", 0.8333, 0.5, 0.2633], ["H", 0.0, 0.8333, 0.2633], ["H", 0.0, 0.3333, 0.2633], ["Y", 0.1237, 0.6734, 0.6828], ["O", 0.8899, 0.5398, 0.6999], ["Y", 0.1546, 0.7242, 0.7994], ["O", 0.1023, 0.7348, 0.7497], ["O", 0.5802, 0.1802, 0.9048], ["O", 0.1343, 0.7261, 0.848], ["Lu", 0.445, 0.9937, 0.8793], ["O", 0.9179, 0.3791, 0.7571], ["O", 0.6833, 0.34, 0.6511], ["O", 0.8888, 0.5769, 0.7972], ["Lu", 0.6297, 0.9975, 0.6815], ["Y", 0.4614, 0.201, 0.8119], ["O", 0.1158, 0.1888, 0.8493], ["O", 0.8457, 0.1789, 0.9638], ["Lu", 0.0163, 0.3463, 0.9352], ["Lu", 0.3217, 0.0206, 0.6757], ["O", 0.8238, 0.6628, 0.6504], ["O", 0.9704, 0.5137, 0.9011], ["O", 0.4156, 0.557, 0.7558], ["Y", 0.3827, 0.5505, 0.679], ["O", 0.2375, 0.8927, 0.9016], ["Y", 0.1567, 0.4558, 0.7425], ["O", 0.9398, 0.3456, 0.8493], ["Lu", 0.8264, 0.8343, 0.6768], ["O", 0.6293, 0.6569, 0.7007], ["O", 0.7254, 0.1849, 0.7099], ["Lu", 0.1083, 0.2547, 0.8035], ["O", 0.6393, 0.6731, 0.9051], ["O", 0.3159, 0.3546, 0.706], ["O", 0.0145, 0.5084, 0.9633], ["Y", 0.4025, 0.5935, 0.804], ["O", 0.8102, 0.9698, 0.7089], ["O", 0.2247, 0.5412, 0.9108], ["O", 0.6625, 0.8404, 0.9606], ["O", 0.828, 0.8613, 0.8486], ["O", 0.0177, 0.295, 0.7068], ["O", 0.6296, 0.9841, 0.8507], ["Y", 0.6467, 0.7662, 0.7444], ["O", 0.8535, 0.1902, 0.9014], ["O", 0.9923, 0.0047, 0.6493], ["Y", 0.1219, 0.1844, 0.6837], ["O", 0.6358, 0.7594, 0.7972], ["O", 0.3263, 0.6808, 0.6495], ["O", 0.6656, 0.8453, 0.6501], ["O", 0.322, 0.1812, 0.6495], ["O", 0.4945, 0.0129, 0.6481], ["Lu", 0.7793, 0.3376, 0.8815], ["O", 0.9958, 0.9349, 0.9012], ["O", 0.1437, 0.9983, 0.7042], ["O", 0.4426, 0.9796, 0.707], ["O", 0.6213, 0.1652, 0.7889], ["Y", 0.881, 0.0984, 0.8585], ["O", 0.0125, 0.51, 0.6485], ["Lu", 0.5998, 0.7654, 0.8677], ["Y", 0.116, 0.9527, 0.7521], ["O", 0.3481, 0.1767, 0.9647], ["O", 0.167, 0.3323, 0.9624], ["O", 0.6609, 0.3314, 0.84], ["Lu", 0.8774, 0.5642, 0.7476], ["Y", 0.4453, 0.6383, 0.9323], ["Y", 0.182, 0.0355, 0.9324], ["Lu", 0.1519, 0.6896, 0.9334], ["O", 0.854, 0.7727, 0.7555], ["Lu", 0.3313, 0.3174, 0.8626], ["Y", 0.6589, 0.0494, 0.9348], ["Y", 0.8431, 0.7588, 0.8061], ["O", 0.6457, 0.9715, 0.7535], ["O", 0.1575, 0.4805, 0.7983], ["O", 0.1099, 0.2055, 0.7574], ["O", 0.5144, 0.4975, 0.6491], ["Lu", 0.6187, 0.9626, 0.8016], ["O", 0.8389, 0.6684, 0.9623], ["O", 0.3967, 0.5584, 0.8547], ["O", 0.1633, 0.8504, 0.9635], ["O", 0.1825, 0.3556, 0.6499], ["O", 0.0822, 0.8977, 0.8044], ["O", 0.6052, 0.3729, 0.731], ["O", 0.3378, 0.0929, 0.8511], ["Lu", 0.5136, 0.3278, 0.9374], ["O", 0.5142, 0.8514, 0.9029], ["O", 0.3557, 0.1209, 0.7631], ["O", 0.8731, 0.137, 0.8045], ["Lu", 0.8661, 0.1483, 0.7411], ["O", 0.2462, 0.6056, 0.7076], ["Y", 0.1351, 0.5398, 0.8667], ["Lu", 0.6621, 0.4809, 0.6831], ["Lu", 0.8749, 0.338, 0.6793], ["O", 0.5, 0.4994, 0.9618], ["O", 0.3608, 0.3442, 0.8074], ["Lu", 0.8245, 0.809, 0.9335], ["O", 0.6762, 0.3295, 0.9632], ["O", 0.4926, 0.0043, 0.9644], ["O", 0.3218, 0.6872, 0.9637], ["O", 0.9939, 0.992, 0.9624], ["O", 0.8169, 0.1577, 0.65], ["O", 0.172, 0.8419, 0.6493], ["Lu", 0.5528, 0.1318, 0.7416], ["Y", 0.3959, 0.3413, 0.7482], ["O", 0.3877, 0.7977, 0.8028], ["Y", 0.8347, 0.3457, 0.8066], ["Y", 0.1042, 0.9153, 0.8607], ["O", 0.3351, 0.2552, 0.9058]]}, "structure_after_r2scan": {"lattice_angstrom": [[9.228, 5.328, 0.0], [-9.228, 5.328, 0.0], [0.0, 0.0, 44.709]], "sites_fractional": [["Si", 0.0013, 0.4984, 0.6124], ["Si", 0.1654, 0.8315, 0.6122], ["Si", 0.9985, 0.9998, 0.6125], ["Si", 0.1688, 0.3357, 0.6136], ["Si", 0.3327, 0.6686, 0.6135], ["Si", 0.3305, 0.1685, 0.6129], ["Si", 0.5031, 0.497, 0.6124], ["Si", 0.6652, 0.8319, 0.6128], ["Si", 0.4983, 0.001, 0.6117], ["Si", 0.6682, 0.33, 0.614], ["Si", 0.8311, 0.6617, 0.6136], ["Si", 0.829, 0.1607, 0.6131], ["C", 0.1662, 0.6658, 0.5986], ["C", 0.3308, 0.0003, 0.5988], ["C", 0.1647, 0.1674, 0.5989], ["C", 0.3357, 0.5016, 0.5996], ["C", 0.4996, 0.8336, 0.5991], ["C", 0.5013, 0.3303, 0.5991], ["C", 0.6672, 0.6661, 0.599], ["C", 0.8317, 0.9975, 0.5987], ["C", 0.6665, 0.1656, 0.5986], ["C", 0.8333, 0.4977, 0.5994], ["C", 0.998, 0.8312, 0.5996], ["C", 0.9985, 0.3299, 0.5997], ["Si", 0.1666, 0.6665, 0.5565], ["Si", 0.3327, 0.0002, 0.5566], ["Si", 0.1662, 0.1669, 0.5567], ["Si", 0.3338, 0.5004, 0.557], ["Si", 0.4999, 0.8331, 0.5567], ["Si", 0.5004, 0.3324, 0.5568], ["Si", 0.6669, 0.6668, 0.5568], ["Si", 0.8329, 0.9996, 0.5566], ["Si", 0.6668, 0.1669, 0.5566], ["Si", 0.833, 0.4995, 0.5569], ["Si", 0.9993, 0.8326, 0.5569], ["Si", 0.9995, 0.3322, 0.557], ["C", 0.1667, 0.5, 0.5427], ["C", 0.3333, 0.8333, 0.5427], ["C", 0.1667, 1.0, 0.5427], ["C", 0.3333, 0.3333, 0.5427], ["C", 0.5, 0.6667, 0.5427], ["C", 0.5, 0.1667, 0.5427], ["C", 0.6667, 0.5, 0.5427], ["C", 0.8333, 0.8333, 0.5427], ["C", 0.6667, 1.0, 0.5427], ["C", 0.8333, 0.3333, 0.5427], ["C", 0.0, 0.6667, 0.5427], ["C", 0.0, 0.1667, 0.5427], ["Si", 0.1667, 0.5, 0.5003], ["Si", 0.3333, 0.8333, 0.5003], ["Si", 0.1667, 1.0, 0.5003], ["Si", 0.3333, 0.3333, 0.5003], ["Si", 0.5, 0.6667, 0.5003], ["Si", 0.5, 0.1667, 0.5003], ["Si", 0.6667, 0.5, 0.5003], ["Si", 0.8333, 0.8333, 0.5003], ["Si", 0.6667, 1.0, 0.5003], ["Si", 0.8333, 0.3333, 0.5003], ["Si", 0.0, 0.6667, 0.5003], ["Si", 0.0, 0.1667, 0.5003], ["C", 0.1667, 0.6667, 0.4862], ["C", 0.3333, 0.0, 0.4862], ["C", 0.1667, 0.1667, 0.4862], ["C", 0.3333, 0.5, 0.4862], ["C", 0.5, 0.8333, 0.4862], ["C", 0.5, 0.3333, 0.4862], ["C", 0.6667, 0.6667, 0.4862], ["C", 0.8333, 0.0, 0.4862], ["C", 0.6667, 0.1667, 0.4862], ["C", 0.8333, 0.5, 0.4862], ["C", 0.0, 0.8333, 0.4862], ["C", 0.0, 0.3333, 0.4862], ["Si", 0.1667, 0.6667, 0.444], ["Si", 0.3333, 0.0, 0.444], ["Si", 0.1667, 0.1667, 0.444], ["Si", 0.3333, 0.5, 0.444], ["Si", 0.5, 0.8333, 0.444], ["Si", 0.5, 0.3333, 0.444], ["Si", 0.6667, 0.6667, 0.444], ["Si", 0.8333, 0.0, 0.444], ["Si", 0.6667, 0.1667, 0.444], ["Si", 0.8333, 0.5, 0.444], ["Si", 0.0, 0.8333, 0.444], ["Si", 0.0, 0.3333, 0.444], ["C", 1.0, 0.5, 0.43], ["C", 0.1667, 0.8333, 0.43], ["C", 0.0, 0.0, 0.43], ["C", 0.1667, 0.3333, 0.43], ["C", 0.3333, 0.6667, 0.43], ["C", 0.3333, 0.1667, 0.43], ["C", 0.5, 0.5, 0.43], ["C", 0.6667, 0.8333, 0.43], ["C", 0.5, 1.0, 0.43], ["C", 0.6667, 0.3333, 0.43], ["C", 0.8333, 0.6667, 0.43], ["C", 0.8333, 0.1667, 0.43], ["Si", 1.0, 0.5, 0.3877], ["Si", 0.1667, 0.8333, 0.3877], ["Si", 0.0, 0.0, 0.3877], ["Si", 0.1667, 0.3333, 0.3877], ["Si", 0.3333, 0.6667, 0.3877], ["Si", 0.3333, 0.1667, 0.3877], ["Si", 0.5, 0.5, 0.3877], ["Si", 0.6667, 0.8333, 0.3877], ["Si", 0.5, 1.0, 0.3877], ["Si", 0.6667, 0.3333, 0.3877], ["Si", 0.8333, 0.6667, 0.3877], ["Si", 0.8333, 0.1667, 0.3877], ["C", 0.1667, 0.6667, 0.3736], ["C", 0.3333, 0.0, 0.3736], ["C", 0.1667, 0.1667, 0.3736], ["C", 0.3333, 0.5, 0.3736], ["C", 0.5, 0.8333, 0.3736], ["C", 0.5, 0.3333, 0.3736], ["C", 0.6667, 0.6667, 0.3736], ["C", 0.8333, 0.0, 0.3736], ["C", 0.6667, 0.1667, 0.3736], ["C", 0.8333, 0.5, 0.3736], ["C", 0.0, 0.8333, 0.3736], ["C", 0.0, 0.3333, 0.3736], ["H", 0.1667, 0.6667, 0.3496], ["H", 0.3333, 0.0, 0.3496], ["H", 0.1667, 0.1667, 0.3496], ["H", 0.3333, 0.5, 0.3496], ["H", 0.5, 0.8333, 0.3496], ["H", 0.5, 0.3333, 0.3496], ["H", 0.6667, 0.6667, 0.3496], ["H", 0.8333, 0.0, 0.3496], ["H", 0.6667, 0.1667, 0.3496], ["H", 0.8333, 0.5, 0.3496], ["H", 0.0, 0.8333, 0.3496], ["H", 0.0, 0.3333, 0.3496], ["Si", 0.0014, 0.5023, 1.0], ["Si", 0.1659, 0.838, 0.0007], ["Si", 0.9987, 0.9987, 0.9993], ["Si", 0.1669, 0.3335, 0.9982], ["Si", 0.3329, 0.6706, 0.0004], ["Si", 0.3353, 0.1675, 0.0015], ["Si", 0.5004, 0.4981, 0.9995], ["Si", 0.6652, 0.8333, 0.9995], ["Si", 0.4974, 0.0012, 0.0009], ["Si", 0.671, 0.3324, 0.0001], ["Si", 0.8349, 0.6653, 0.9994], ["Si", 0.8326, 0.1672, 0.0009], ["C", 0.1667, 0.6698, 0.0139], ["C", 0.3323, 0.0009, 0.0151], ["C", 0.1661, 0.1669, 0.0132], ["C", 0.3338, 0.5013, 0.0127], ["C", 0.5004, 0.8341, 0.014], ["C", 0.5026, 0.3344, 0.0141], ["C", 0.6666, 0.6665, 0.0129], ["C", 0.8327, 0.9993, 0.0135], ["C", 0.6665, 0.1658, 0.0149], ["C", 0.8351, 0.5006, 0.014], ["C", 0.9984, 0.8336, 0.0142], ["C", 0.0012, 0.3347, 0.0136], ["Si", 0.1664, 0.6672, 0.0563], ["Si", 0.3329, 1.0, 0.0568], ["Si", 0.1661, 0.1665, 0.0559], ["Si", 0.3333, 0.5, 0.0557], ["Si", 0.5004, 0.8333, 0.0563], ["Si", 0.5007, 0.3337, 0.0563], ["Si", 0.6665, 0.6666, 0.0558], ["Si", 0.833, 0.9994, 0.056], ["Si", 0.6666, 0.1666, 0.0565], ["Si", 0.8337, 0.5001, 0.0561], ["Si", 0.9996, 0.8333, 0.0562], ["Si", 0.0003, 0.3336, 0.056], ["C", 0.1667, 0.5, 0.0703], ["C", 0.3333, 0.8333, 0.0703], ["C", 0.1667, 1.0, 0.0703], ["C", 0.3333, 0.3333, 0.0703], ["C", 0.5, 0.6667, 0.0703], ["C", 0.5, 0.1667, 0.0703], ["C", 0.6667, 0.5, 0.0703], ["C", 0.8333, 0.8333, 0.0703], ["C", 0.6667, 1.0, 0.0703], ["C", 0.8333, 0.3333, 0.0703], ["C", 0.0, 0.6667, 0.0703], ["C", 0.0, 0.1667, 0.0703], ["Si", 0.1667, 0.5, 0.1126], ["Si", 0.3333, 0.8333, 0.1126], ["Si", 0.1667, 1.0, 0.1126], ["Si", 0.3333, 0.3333, 0.1126], ["Si", 0.5, 0.6667, 0.1126], ["Si", 0.5, 0.1667, 0.1126], ["Si", 0.6667, 0.5, 0.1126], ["Si", 0.8333, 0.8333, 0.1126], ["Si", 0.6667, 1.0, 0.1126], ["Si", 0.8333, 0.3333, 0.1126], ["Si", 0.0, 0.6667, 0.1126], ["Si", 0.0, 0.1667, 0.1126], ["C", 0.1667, 0.6667, 0.1267], ["C", 0.3333, 0.0, 0.1267], ["C", 0.1667, 0.1667, 0.1267], ["C", 0.3333, 0.5, 0.1267], ["C", 0.5, 0.8333, 0.1267], ["C", 0.5, 0.3333, 0.1267], ["C", 0.6667, 0.6667, 0.1267], ["C", 0.8333, 0.0, 0.1267], ["C", 0.6667, 0.1667, 0.1267], ["C", 0.8333, 0.5, 0.1267], ["C", 0.0, 0.8333, 0.1267], ["C", 0.0, 0.3333, 0.1267], ["Si", 0.1667, 0.6667, 0.169], ["Si", 0.3333, 0.0, 0.169], ["Si", 0.1667, 0.1667, 0.169], ["Si", 0.3333, 0.5, 0.169], ["Si", 0.5, 0.8333, 0.169], ["Si", 0.5, 0.3333, 0.169], ["Si", 0.6667, 0.6667, 0.169], ["Si", 0.8333, 0.0, 0.169], ["Si", 0.6667, 0.1667, 0.169], ["Si", 0.8333, 0.5, 0.169], ["Si", 0.0, 0.8333, 0.169], ["Si", 0.0, 0.3333, 0.169], ["C", 1.0, 0.5, 0.1829], ["C", 0.1667, 0.8333, 0.1829], ["C", 0.0, 0.0, 0.1829], ["C", 0.1667, 0.3333, 0.1829], ["C", 0.3333, 0.6667, 0.1829], ["C", 0.3333, 0.1667, 0.1829], ["C", 0.5, 0.5, 0.1829], ["C", 0.6667, 0.8333, 0.1829], ["C", 0.5, 1.0, 0.1829], ["C", 0.6667, 0.3333, 0.1829], ["C", 0.8333, 0.6667, 0.1829], ["C", 0.8333, 0.1667, 0.1829], ["Si", 1.0, 0.5, 0.2253], ["Si", 0.1667, 0.8333, 0.2253], ["Si", 0.0, 0.0, 0.2253], ["Si", 0.1667, 0.3333, 0.2253], ["Si", 0.3333, 0.6667, 0.2253], ["Si", 0.3333, 0.1667, 0.2253], ["Si", 0.5, 0.5, 0.2253], ["Si", 0.6667, 0.8333, 0.2253], ["Si", 0.5, 1.0, 0.2253], ["Si", 0.6667, 0.3333, 0.2253], ["Si", 0.8333, 0.6667, 0.2253], ["Si", 0.8333, 0.1667, 0.2253], ["C", 0.1667, 0.6667, 0.2394], ["C", 0.3333, 0.0, 0.2394], ["C", 0.1667, 0.1667, 0.2394], ["C", 0.3333, 0.5, 0.2394], ["C", 0.5, 0.8333, 0.2394], ["C", 0.5, 0.3333, 0.2394], ["C", 0.6667, 0.6667, 0.2394], ["C", 0.8333, 0.0, 0.2394], ["C", 0.6667, 0.1667, 0.2394], ["C", 0.8333, 0.5, 0.2394], ["C", 0.0, 0.8333, 0.2394], ["C", 0.0, 0.3333, 0.2394], ["H", 0.1667, 0.6667, 0.2633], ["H", 0.3333, 0.0, 0.2633], ["H", 0.1667, 0.1667, 0.2633], ["H", 0.3333, 0.5, 0.2633], ["H", 0.5, 0.8333, 0.2633], ["H", 0.5, 0.3333, 0.2633], ["H", 0.6667, 0.6667, 0.2633], ["H", 0.8333, 0.0, 0.2633], ["H", 0.6667, 0.1667, 0.2633], ["H", 0.8333, 0.5, 0.2633], ["H", 0.0, 0.8333, 0.2633], ["H", 0.0, 0.3333, 0.2633], ["Y", 0.1249, 0.6605, 0.6826], ["O", 0.8857, 0.5237, 0.7002], ["Y", 0.1476, 0.6905, 0.8006], ["O", 0.0985, 0.696, 0.751], ["O", 0.5641, 0.1379, 0.9044], ["O", 0.1186, 0.6948, 0.8493], ["Lu", 0.4281, 0.9564, 0.8785], ["O", 0.9069, 0.3528, 0.7575], ["O", 0.6806, 0.3305, 0.6511], ["O", 0.8766, 0.5409, 0.798], ["Lu", 0.6243, 0.9782, 0.6801], ["Y", 0.4429, 0.1611, 0.8096], ["O", 0.1161, 0.1559, 0.8483], ["O", 0.831, 0.1677, 0.9641], ["Lu", 0.9952, 0.3333, 0.9358], ["Lu", 0.3186, 0.0082, 0.6749], ["O", 0.8221, 0.6526, 0.6507], ["O", 0.931, 0.4504, 0.8981], ["O", 0.4046, 0.5338, 0.7561], ["Y", 0.3774, 0.5328, 0.6784], ["O", 0.2212, 0.8738, 0.9018], ["Y", 0.1464, 0.4427, 0.7438], ["O", 0.9307, 0.2898, 0.8466], ["Lu", 0.8323, 0.8267, 0.6768], ["O", 0.624, 0.6436, 0.7], ["O", 0.7148, 0.1628, 0.7102], ["Lu", 0.092, 0.2335, 0.8045], ["O", 0.6357, 0.6621, 0.9069], ["O", 0.3322, 0.3307, 0.7034], ["O", 0.0135, 0.5097, 0.9629], ["Y", 0.3987, 0.5659, 0.8047], ["O", 0.8056, 0.9486, 0.7106], ["O", 0.2045, 0.5231, 0.9106], ["O", 0.6625, 0.8337, 0.9614], ["O", 0.8292, 0.8227, 0.849], ["O", 0.0129, 0.2755, 0.7072], ["O", 0.6448, 0.9629, 0.8522], ["Y", 0.6409, 0.7417, 0.7438], ["O", 0.8441, 0.1477, 0.9038], ["O", 0.9915, 0.9988, 0.6494], ["Y", 0.1249, 0.1737, 0.6832], ["O", 0.6313, 0.7309, 0.7974], ["O", 0.3279, 0.6731, 0.6501], ["O", 0.6683, 0.8363, 0.6501], ["O", 0.3184, 0.1698, 0.6495], ["O", 0.4933, 0.0065, 0.6482], ["Lu", 0.757, 0.2701, 0.8779], ["O", 0.9872, 0.9423, 0.8996], ["O", 0.1293, 0.9686, 0.7037], ["O", 0.4271, 0.9446, 0.7059], ["O", 0.6075, 0.1286, 0.7888], ["Y", 0.8934, 0.052, 0.8661], ["O", 0.009, 0.4969, 0.6491], ["Lu", 0.5929, 0.7362, 0.8678], ["Y", 0.1071, 0.9052, 0.7509], ["O", 0.3428, 0.1697, 0.9646], ["O", 0.1638, 0.3352, 0.9616], ["O", 0.6427, 0.2878, 0.8388], ["Lu", 0.8511, 0.5225, 0.7475], ["Y", 0.4229, 0.5998, 0.9311], ["Y", 0.1788, 0.0289, 0.932], ["Lu", 0.1669, 0.6905, 0.9354], ["O", 0.8485, 0.7412, 0.7553], ["Lu", 0.3356, 0.2889, 0.8605], ["Y", 0.6455, 0.0167, 0.9356], ["Y", 0.8362, 0.7231, 0.8058], ["O", 0.6263, 0.9388, 0.7532], ["O", 0.1511, 0.4635, 0.8009], ["O", 0.1235, 0.2181, 0.7579], ["O", 0.5148, 0.4903, 0.6487], ["Lu", 0.6201, 0.9347, 0.8024], ["O", 0.8388, 0.6658, 0.9629], ["O", 0.4058, 0.5265, 0.8551], ["O", 0.1656, 0.8483, 0.9637], ["O", 0.1807, 0.3457, 0.6503], ["O", 0.0755, 0.8635, 0.8041], ["O", 0.6124, 0.3689, 0.7358], ["O", 0.3283, 0.0588, 0.8501], ["Lu", 0.513, 0.316, 0.9379], ["O", 0.4864, 0.8122, 0.9022], ["O", 0.3439, 0.088, 0.7616], ["O", 0.8651, 0.1055, 0.795], ["Lu", 0.8618, 0.1265, 0.7422], ["O", 0.2361, 0.5777, 0.7068], ["Y", 0.106, 0.502, 0.8671], ["Lu", 0.6581, 0.4711, 0.6821], ["Lu", 0.8707, 0.3226, 0.6799], ["O", 0.4977, 0.4871, 0.9621], ["O", 0.3581, 0.318, 0.8069], ["Lu", 0.8196, 0.8037, 0.9351], ["O", 0.6757, 0.3279, 0.9639], ["O", 0.4903, 0.0006, 0.965], ["O", 0.3293, 0.6811, 0.9633], ["O", 0.9937, 0.988, 0.9623], ["O", 0.8122, 0.1465, 0.6501], ["O", 0.169, 0.8307, 0.6493], ["Lu", 0.5387, 0.0889, 0.7416], ["Y", 0.3839, 0.3166, 0.7485], ["O", 0.3854, 0.7724, 0.8072], ["Y", 0.8194, 0.3097, 0.8056], ["Y", 0.0933, 0.8883, 0.8598], ["O", 0.3362, 0.2439, 0.9052]]}, "definitions": "The barrier for holes is the channel's valence edge less the insulator's, and that for electrons is the insulator's conduction edge less the channel's. By our own rule, the glass's valence edge passes over one filled level for every 20 anions, which in oxides usually puts it 0.2 to 0.7 eV under the highest, and with nitrogen can put it further. Its conduction edge passes over up to as many empty levels that are spread over fewer than ten atoms.", "run_times": ["r²SCAN and HSE06 on the channel's crystal (8 atoms): 8 s on 16 vCPUs (Intel Xeon).", "melt, quench and vibrations of the glass with PET-MAD, 6 runs (100 atoms): 643 to 2,662 s each on 4 vCPUs (AMD EPYC, Intel Xeon).", "r²SCAN relaxation of the glass in the DFT code, 6 runs (100 atoms): 148 to 822 s each on 16 vCPUs (AMD EPYC, Intel Xeon).", "levels of the glass in the DFT code, once with HSE06 and twice with dielectric-dependent PBE0, 6 runs (100 atoms): 433 to 948 s each on 16 vCPUs (AMD EPYC, Intel Xeon).", "melt and quench of the insulator on the channel with PET-MAD, 10 runs (270 atoms): 954 to 1,884 s each on 16 vCPUs (AMD EPYC).", "r²SCAN relaxation of the stack in the DFT code, 10 runs (366 atoms): 256 to 1,182 s each on 16 vCPUs (AMD EPYC, Intel Xeon)."]}